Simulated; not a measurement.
{"formula": "CoGa2O4", "space_group": "Imma", "property": "a calculation that gave no result", "of": {"calculation": "magnetocrystalline anisotropy", "settings": {"functional": "r2SCAN", "self-consistent": false}}, "method": {"name": "magnetocrystalline anisotropy, for the crystal as relaxed in r²SCAN+U (U = 2.3 eV on Co)", "program": "dft"}, "notes": ["The remaining notes are on the crystal's structure and ground state.", "In our tests on oxides, the gap in r²SCAN with a U missed measured ones by 0.5 eV on average, and was about as often too wide as too narrow.", "r²SCAN+U can choose the wrong magnetic order, or give one to a crystal that really has none."], "structure": {"cell": {"a": 5.794, "b": 5.936, "c": 8.355}, "sites": [["Co", "4c", 0.25, 0.25, 0.25], ["Ga", "4a", 0, 0, 0], ["Ga", "4e", 0, 0.25, 0.6345], ["O", "8h", 0, 0.0043, 0.235], ["O", "8i", 0.2349, 0.25, 0.9978]], "relaxed_in": "r²SCAN+U (U = 2.3 eV on Co)", "starting_structure": "a calculated one from the Alexandria database"}, "ground_state": {"method": "r²SCAN+U", "program": "dft", "energy_above_hull_meV_per_atom": 22, "magnetic_order": "antiferromagnetic"}, "notes_on_the_results": {"notes": ["The anisotropy is not settled, since the spins' response to spin–orbit coupling comes out unstable. An unstable response may be the method's fault, or the calculated collinear order may be no minimum.", "The remaining notes are on the crystal's structure and ground state.", "The crystal lies 22 meV per atom above another structure of this formula, one from the Materials Project in space group Fd-3m."]}, "run_times": {"this_calculation": ["r²SCAN single point with force-theorem magnetic anisotropy, stopped by an error, 3 runs (28 atoms, 32 k-points, spin-polarised): 47 s to 1.8 min each on 16 vCPUs (AMD EPYC), summing to 3.8 min."]}}